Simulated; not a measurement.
{"formula": "Na2CdGeS4", "space_group": "I-4", "property": "band gap", "method": {"name": "HSE06, without phonons or spin–orbit coupling, but for the values that name the coupling", "program": "dft", "known_error": "In our tests on 150 semiconductors to which it gave 1 to 4 eV, HSE06 missed the measured gap by 0.3 eV on average, and was up to about 1 eV too narrow in ionic ones."}, "structure": {"cell": {"a": 6.464, "c": 9.26}, "sites": [["Na", "2a", 0, 0, 0], ["Na", "2c", 0, 0.5, 0.25], ["Cd", "2b", 0, 0, 0.5], ["Ge", "2d", 0, 0.5, 0.75], ["S", "8g", 0.1983, 0.2817, 0.6277]], "relaxed_in": "r²SCAN+rVV10", "starting_structure": "a calculated one, made by putting other elements into a structure from the Materials Project or the Crystallography Open Database and relaxing it with the learned potential PET-OMat"}, "values": {"band_gap_eV": 3.41, "gap_type": "direct", "valence_top_at": "Γ", "conduction_bottom_at": "Γ", "least_direct_gap_eV": 3.41, "band_gap_with_spin_orbit_eV": 3.4}, "ground_state": {"method": "r²SCAN+rVV10", "program": "dft", "energy_above_hull_meV_per_atom": 20, "band_gap_eV": 2.82, "magnetic_order": "none"}, "notes_on_the_results": {"notes": ["The gap with spin–orbit coupling is HSE06's, less the 0.01 eV that the coupling takes from the gap in r²SCAN on this structure.", "The remaining notes are on the crystal's structure and ground state.", "The crystal's relaxation began in space group C2 with 8 atoms in the primitive cell, and ended within 0.03 Å of the higher symmetry of space group I-4."]}, "run_times": {"this_property": ["HSE06 single point with band energies (8 atoms, 48 k-points, bands at 3 k-points): 22 s on 16 vCPUs (Intel Xeon).", "r²SCAN single point, 2 runs (8 atoms): 16 s (48 k-points) and 39 s (192 k-points) on 4 vCPUs (Intel Xeon).", "r²SCAN single point with band energies, 2 runs (8 atoms, 48 k-points): 9 s (bands at 5 k-points) and 52 s (bands at 119 k-points) on 4 vCPUs (Intel Xeon).", "r²SCAN+SOC single point with band energies (8 atoms, 48 k-points, with a search for the band edges over many further k-points): 42 s on 16 vCPUs (Intel Xeon).", "Together these used 25 vCPU-minutes.", "Of these, the runs added for a study of the band edges with spin–orbit coupling (methods run: r²SCAN, r²SCAN+SOC) used 19 vCPU-minutes.", "A calculation may also rest on runs that weren't added for it."]}}